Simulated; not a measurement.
{"formula": "Cd2V2O7", "space_group": "C2/m", "property": "dielectric response", "method": {"name": "r²SCAN perturbation theory, at 0 K", "program": "dft", "known_error": "In our tests against measurements, in r²SCAN, electronic permittivities under 5, in transition metals' compounds, were typically 10% off (4 crystals), and static ones under 20 were 4% off (85, mostly measured at room temperature)."}, "notes": ["The indices and the reflectance, at normal incidence, hold well below the gap and above the vibrations, and the polarisability is by Clausius and Mossotti's relation. A single permittivity is a mean over directions, and the single index and the reflectance follow from the mean electronic permittivity. The principal indices are listed lowest first, and the birefringence is their spread.", "Tensors have x along a and y in the plane of a and b, and a Born tensor is that of the atom at its site's listed position, with a row for each direction of the field. An element's sites are numbered in the structure's order.", "The listed frequencies are harmonic, at Γ and transverse, with each degenerate set given once. Stability away from Γ wasn't calculated.", "The remaining notes are on the crystal's structure and ground state.", "In our tests on thirteen oxides of pentavalent V, the gap in r²SCAN was from 13% narrower than the measured one to 30% wider, and more often wider."], "caution": "Some of these results are doubtful; see the notes after them.", "structure": {"cell": {"a": 7.049, "b": 9.028, "c": 4.991, "beta": 103.09}, "sites": [["Cd", "4g", 0, 0.3059, 0], ["V", "4i", 0.2267, 0, 0.4083], ["O", "2c", 0, 0, 0.5], ["O", "4i", 0.3949, 0, 0.7113], ["O", "8j", 0.2376, 0.1552, 0.2203]], "relaxed_in": "r²SCAN", "starting_structure": "a calculated one from the Materials Project"}, "values": {"static_permittivity": 12.0, "electronic_permittivity": 4.27, "ionic_permittivity": 7.74, "refractive_index": 2.07, "principal_refractive_indices": [2.043, 2.066, 2.09], "birefringence": 0.047, "reflectance_below_the_gap": 0.121, "electronic_polarisability_Å3_per_formula_unit": 19.3, "static_permittivity_tensor": [[14.0, 0, -2.2], [0, 10.6, 0], [-2.2, 0, 11.4]], "electronic_permittivity_tensor": [[4.37, 0, 0.02], [0, 4.17, 0], [0.02, 0, 4.27]], "born_charges_e": [{"site": "Cd", "mean": 2.77, "tensor": [[2.58, 0, 0.1], [0, 2.79, 0], [0.09, 0, 2.94]]}, {"site": "V", "mean": 4.61, "tensor": [[5.33, 0, -0.24], [0, 4.18, 0], [-0.23, 0, 4.33]]}, {"site": "O1", "mean": -2.55, "tensor": [[-6.18, 0, 1.59], [0, -0.54, 0], [1.6, 0, -0.94]]}, {"site": "O2", "mean": -2.07, "tensor": [[-2.04, 0, -1.4], [0, -1.0, 0], [-1.15, 0, -3.16]]}, {"site": "O3", "mean": -2.02, "tensor": [[-1.39, -0.33, 0.37], [-0.22, -2.84, 1.52], [0.25, 1.54, -1.82]]}], "infrared_active_frequencies_cm-1": [100, 101, 133, 159, 184, 253, 290, 322, 341, 385, 449, 702, 775, 802, 930], "permittivity_that_each_adds": [1.14, 1.2, 1.43, 0.02, 0.92, 0.33, 0.43, 0.07, 0.01, 0.19, 0.0, 0.79, 0.57, 0.56, 0.08], "other_optical_frequencies_cm-1": [83, 112, 116, 129, 228, 268, 269, 304, 323, 357, 370, 481, 827, 855, 891], "highest_polar_longitudinal_frequency_cm-1": 996}, "ground_state": {"method": "r²SCAN", "program": "dft", "energy_above_hull_meV_per_atom": 0, "magnetic_order": "none"}, "notes_on_the_results": {"notes": ["The k-mesh may be coarse for the vibrations. It wasn't refined further, since a small error in their forces would change the static permittivity by under 4%.", "Of the 7.74 that the ions add to the mean permittivity, 1.43 comes from the vibration at 133 cm⁻¹ (kinetic energy 47% Cd, 30% V and 23% O), 1.20 from that at 101 cm⁻¹ (64% O, 24% Cd and 12% V) and 1.14 from that at 100 cm⁻¹ (91% O). The polar vibrations' mean frequency, weighted by what each adds and taken over inverse squares, is 147 cm⁻¹.", "The lowest optical vibration's kinetic energy is 94% Cd, and the highest one's 99% O.", "The structure's symmetry forbids piezoelectricity."]}, "run_times": {"this_property": ["r²SCAN DFPT Γ-point phonons, permittivity and Born charges with their ground state (11 atoms, 60 k-points, further k-points of its own for the field's response): 23 s on 16 vCPUs (AMD EPYC)."]}}